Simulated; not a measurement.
{"material": "amorphous SiO₂/largely crystalline HfO₂ with an oxide layer of 50% Ge and 50% Lu, at 10.9×10¹⁴ cations/cm²", "family": "thinner and thicker dipole layers between amorphous silica and largely crystalline hafnia", "design": {"dopant": "Ge", "codopant": "Lu", "share": 50, "cations": 12}, "added_cations_1e14_per_cm2": {"Ge": 5.44, "Lu": 5.44}, "method": "Learned potentials made this structure. NEP89 quenched the two films, and PET-MAD relaxed them, and then, with every mass set to 25 u, melted the middle of the stack at 5000 K, held it at 3200 K for 4.5 ps, cooled it to 1400 K in 9 ps and then to 100 K, and relaxed it. r²SCAN at 500 eV (PAW, Γ point, dipole correction) then relaxed it for up to 12 steps, towards 0.12 eV/Å. Atoms tagged 0 stayed where the potentials put them, and those tagged 2 moved as one body. The undoped stacks' and crystalline oxides' values were calculated beforehand in the DFT code, with the same PAW files. A threshold shift is the vacuum step of a blank, which is the same stack with a layer of HfO₂, less this stack's. The blank's layer has as many cations as this one. What HSE06 adds to the blank is taken from a blank with eight. No cell was tested for whether bonds still join the silica to the hafnia.", "check_against_measurements": "At this dose the method failed its check. With La, Al and Y, mean shifts from the blank were 0.37 V off, where predicting no shift gives 0.29, though the three came out in the measured order. From the stack with no layer, which wasn't the check's zero, they were 0.20 V off. The measured values were interpolated or scaled from other doses, and the other elements and quantities are unchecked at this one. No measured shift was compared for Ge. No measured shift was compared for Lu.", "limits": "There is no silicon channel, gate metal or fixed charge, and the layer was put at the interface by hand. The potentials have no explicit long-range electrostatics. PET-MAD's energies favour large dipoles more than r²SCAN's do, so it probably exaggerates differences between layers. The slab's free faces can set its gap. The melt's height is fixed by an assumed volume for each oxide, which the added thickness mostly repeats.", "note": "This is one small glass. Its step scatters from glass to glass by 0.6 to 1.2 V, depending on the layer, so only the mean of many is a prediction. A state's shares are as the DFT code divides it among the atoms, and another division would give other shares.", "zero_of_the_shifts": "The blank only adds HfO₂ to HfO₂, which should shift nothing, yet its vacuum step lies 0.41 ± 0.05 V from that of the stack with no layer, for an unknown cause. So the zero of these shifts is unsure by about that much, and those from the blank were mostly more negative than the measured ones. This layer's mean shift is negative from the blank and positive from the stack with no layer, so the calculation doesn't show which way it moves a threshold.", "threshold_shift_of_all_cells_V": {"mean": -0.181, "standard_error": 0.082, "cells": 127, "mean_from_the_stack_with_no_layer": 0.219}, "r2SCAN": {"vacuum_step_hafnia_less_silica_eV": -1.99, "slab_gap_eV": 3.542, "highest_filled_state_shares": {"O": 0.88, "Si": 0.03, "Hf": 0.0, "Ge": 0.0, "Lu": 0.08}, "lowest_empty_state_shares": {"O": 0.52, "Si": 0.01, "Hf": 0.21, "Ge": 0.24, "Lu": 0.02}, "threshold_shift_V": 0.738, "largest_force_left_eV_per_angstrom": 0.272, "dopants": {"Ge": {"effective_coordination_number": 4.09, "oxygen_bond_angstrom": 1.772, "share_of_its_oxygens_on_Si": 0.2, "share_of_its_oxygens_on_Hf": 0.4}, "Lu": {"effective_coordination_number": 4.65, "oxygen_bond_angstrom": 2.176, "share_of_its_oxygens_on_Si": 0.42, "share_of_its_oxygens_on_Hf": 0.35}}, "Si_O_Si_bridges": 41, "oxygens_on_one_Si": 14, "O_O_bonds": 0}, "structure_from_the_learned_potentials": {"cell_angstrom": [10.5, 10.5, 31.0], "elements": "O O O O Si O O Si Si Si O O Si O O O O Si Si O O O O O Si Si O Si O O O O O Si Si Si O Si Si Si Si O O O O O O Si O O O O O O O O O O Si Si Si O O Si O O Si O O O Si O O O Hf O O Hf O O O Hf O O Hf O Hf Hf O O O O Hf Hf Hf O O O Hf Hf O O O O O O O Hf Hf Hf Hf O O Hf Hf O O O O Hf O O Hf Hf O Hf O Hf O O O Hf O O O O O O Hf O O O O O O Ge Ge O Lu O Lu Ge Lu O O O Lu O O O O O Ge O Ge O O Lu O O Ge O O Lu O O O", "tags": "010010111110011101101110100110101000000001110010011010100001000001101110212112121222212221121112211222222211111112221111121121121212121222221211111111111111111111111111111111111", "positions_angstrom": [[6.782, 2.084, 7.715], [6.569, 5.247, 11.977], [2.41, 1.189, 8.512], [6.141, 0.869, 5.475], [9.61, 7.075, 16.519], [6.708, 7.78, 6.744], [3.383, 7.145, 15.916], [10.335, 1.894, 11.251], [9.391, 6.302, 9.312], [6.611, 8.578, 12.185], [4.053, 3.367, 13.11], [4.824, 8.987, 5.596], [7.979, 6.825, 7.162], [5.384, 1.187, 12.719], [5.878, 8.876, 17.603], [10.27, 6.786, 10.526], [10.348, 5.186, 8.397], [2.319, 0.472, 9.966], [6.733, 6.069, 10.57], [9.706, 1.882, 8.118], [1.226, 1.129, 10.931], [7.078, 7.619, 10.972], [5.288, 6.0, 9.814], [5.014, 4.557, 7.912], [5.118, 0.429, 11.298], [10.426, 5.354, 6.782], [1.465, 5.712, 6.33], [3.378, 4.491, 12.169], [2.424, 9.547, 14.309], [2.702, 5.34, 8.608], [8.089, 5.453, 9.922], [10.083, 3.88, 6.225], [1.848, 4.707, 12.434], [9.359, 0.531, 8.952], [7.016, 2.098, 6.102], [4.957, 0.007, 6.203], [5.346, 5.989, 5.654], [6.513, 0.741, 8.572], [1.21, 9.049, 8.236], [5.143, 7.518, 6.263], [9.977, 2.309, 6.571], [4.117, 7.005, 19.694], [2.549, 1.99, 17.782], [0.53, 6.742, 15.719], [9.336, 6.486, 6.286], [7.905, 10.429, 8.591], [3.637, 0.692, 10.824], [2.366, 6.455, 7.48], [0.948, 1.643, 6.236], [5.233, 9.345, 11.675], [6.091, 0.975, 10.125], [7.331, 5.355, 7.351], [8.293, 6.795, 15.704], [8.602, 1.874, 5.762], [3.769, 4.095, 10.595], [1.222, 7.476, 8.026], [6.362, 3.542, 5.702], [3.753, 7.246, 7.126], [2.174, 0.802, 6.916], [5.675, 5.858, 13.163], [5.979, 4.816, 6.632], [10.334, 9.829, 8.511], [5.356, 10.391, 7.801], [4.13, 4.898, 9.228], [1.809, 9.721, 6.888], [2.106, 9.405, 9.57], [4.612, 2.102, 13.928], [3.577, 0.885, 6.096], [9.262, 0.922, 10.507], [4.102, 5.927, 12.658], [2.457, 0.235, 15.384], [8.545, 7.534, 8.481], [7.647, 5.568, 23.698], [0.184, 0.357, 19.774], [2.395, 6.687, 23.995], [0.947, 5.827, 19.939], [7.847, 0.182, 19.218], [9.397, 1.435, 23.996], [2.706, 1.204, 21.889], [7.645, 8.094, 23.506], [6.273, 6.443, 21.883], [4.145, 4.103, 25.095], [4.137, 2.846, 23.512], [5.896, 8.059, 25.458], [2.395, 1.438, 23.996], [0.923, 0.589, 15.922], [5.897, 6.685, 23.99], [4.144, 9.352, 25.093], [2.398, 5.253, 25.525], [5.308, 1.043, 17.499], [5.788, 3.985, 21.228], [0.642, 8.093, 23.509], [7.399, 7.979, 21.38], [7.505, 0.656, 21.166], [4.143, 2.848, 21.312], [5.898, 5.251, 25.518], [0.643, 2.844, 23.514], [7.843, 2.464, 20.141], [9.356, 9.399, 18.869], [5.896, 1.436, 23.995], [9.396, 2.808, 25.466], [2.393, 8.06, 25.464], [5.895, 10.5, 25.521], [2.396, 0.002, 25.522], [4.145, 0.321, 23.703], [7.645, 2.843, 23.511], [7.527, 0.34, 16.283], [1.018, 4.786, 21.67], [7.606, 4.612, 21.678], [0.365, 9.928, 21.56], [4.04, 10.267, 21.222], [5.784, 5.194, 14.572], [9.09, 6.537, 21.844], [0.645, 9.349, 25.093], [7.646, 9.348, 25.092], [9.396, 10.498, 25.523], [1.099, 3.313, 19.68], [6.08, 9.488, 21.197], [2.287, 9.177, 21.411], [9.903, 2.3, 19.984], [9.618, 4.053, 21.181], [7.646, 0.319, 23.704], [9.481, 6.295, 19.713], [4.205, 7.877, 17.856], [9.395, 8.057, 25.461], [2.194, 7.47, 20.209], [2.157, 6.513, 21.952], [7.647, 4.102, 25.091], [2.078, 7.493, 18.083], [9.395, 5.251, 25.52], [9.532, 1.309, 21.832], [0.646, 4.1, 25.098], [8.167, 7.882, 19.482], [5.895, 2.811, 25.463], [9.636, 2.109, 17.848], [0.646, 0.317, 23.703], [0.648, 5.566, 23.704], [2.394, 2.81, 25.468], [9.398, 6.685, 23.991], [4.137, 8.096, 23.509], [2.634, 3.914, 21.872], [4.145, 5.57, 23.704], [6.628, 3.926, 17.756], [5.42, 9.742, 14.894], [9.985, 1.819, 12.871], [2.396, 3.588, 18.505], [3.699, 0.68, 18.231], [3.245, 10.143, 16.749], [7.34, 0.781, 14.154], [5.711, 1.363, 21.917], [10.489, 5.142, 11.768], [9.882, 3.164, 14.032], [3.997, 8.269, 14.205], [9.637, 6.029, 17.788], [7.686, 5.358, 19.862], [9.702, 8.601, 17.14], [6.826, 5.439, 16.278], [3.628, 9.605, 19.215], [4.26, 1.331, 19.873], [0.621, 3.274, 15.325], [7.576, 9.642, 12.834], [5.908, 2.235, 14.853], [1.93, 6.426, 16.682], [8.846, 9.496, 21.517], [5.934, 10.169, 16.498], [8.903, 2.136, 15.194], [9.315, 4.632, 13.445], [7.296, 1.988, 17.871], [3.812, 3.934, 19.449], [3.324, 1.455, 14.713], [10.409, 1.956, 16.266], [5.959, 7.501, 13.3], [2.166, 4.765, 17.23], [5.562, 5.17, 19.262], [5.391, 6.319, 17.509], [0.179, 8.308, 20.096], [10.293, 3.39, 10.767]]}, "structure_after_r2SCAN": {"cell_angstrom": [10.5, 10.5, 31.0], "elements": "O O O O Si O O Si Si Si O O Si O O O O Si Si O O O O O Si Si O Si O O O O O Si Si Si O Si Si Si Si O O O O O O Si O O O O O O O O O O Si Si Si O O Si O O Si O O O Si O O O Hf O O Hf O O O Hf O O Hf O Hf Hf O O O O Hf Hf Hf O O O Hf Hf O O O O O O O Hf Hf Hf Hf O O Hf Hf O O O O Hf O O Hf Hf O Hf O Hf O O O Hf O O O O O O Hf O O O O O O Ge Ge O Lu O Lu Ge Lu O O O Lu O O O O O Ge O Ge O O Lu O O Ge O O Lu O O O", "tags": "010010111110011101101110100110101000000001110010011010100001000001101110212112121222212221121112211222222211111112221111121121121212121222221211111111111111111111111111111111111", "positions_angstrom": [[6.782, 2.084, 7.715], [6.659, 5.107, 11.853], [2.41, 1.189, 8.512], [6.141, 0.869, 5.475], [10.174, 6.369, 16.527], [6.708, 7.78, 6.744], [3.863, 6.617, 15.885], [10.334, 1.808, 11.309], [9.387, 6.27, 9.311], [6.734, 8.492, 12.049], [4.218, 3.232, 13.091], [4.824, 8.987, 5.596], [7.979, 6.825, 7.162], [5.59, 1.08, 12.674], [6.442, 8.15, 17.05], [10.233, 6.719, 10.568], [10.348, 5.186, 8.397], [2.347, 0.458, 9.976], [6.765, 5.982, 10.471], [9.706, 1.882, 8.118], [1.246, 1.101, 10.963], [7.172, 7.512, 10.852], [5.273, 6.0, 9.808], [5.014, 4.557, 7.912], [5.18, 0.363, 11.266], [10.426, 5.354, 6.782], [1.465, 5.712, 6.33], [3.498, 4.367, 12.183], [2.795, 9.384, 14.196], [2.702, 5.34, 8.608], [8.098, 5.356, 9.808], [10.083, 3.88, 6.225], [1.962, 4.581, 12.472], [9.359, 0.531, 8.952], [7.016, 2.098, 6.102], [4.957, 0.007, 6.203], [5.346, 5.989, 5.654], [6.513, 0.741, 8.572], [1.21, 9.049, 8.236], [5.143, 7.518, 6.263], [9.977, 2.309, 6.571], [4.866, 6.383, 19.653], [3.258, 1.448, 17.75], [1.091, 6.129, 15.662], [9.336, 6.486, 6.286], [7.905, 10.429, 8.591], [3.666, 0.621, 10.863], [2.366, 6.455, 7.48], [0.948, 1.643, 6.236], [5.385, 9.278, 11.535], [6.091, 1.015, 10.104], [7.331, 5.355, 7.351], [8.815, 5.896, 15.879], [8.602, 1.874, 5.762], [3.816, 4.04, 10.579], [1.222, 7.476, 8.026], [6.362, 3.542, 5.702], [3.753, 7.246, 7.126], [2.174, 0.802, 6.916], [5.838, 5.739, 13.072], [5.979, 4.816, 6.632], [10.334, 9.829, 8.511], [5.356, 10.391, 7.801], [4.13, 4.898, 9.228], [1.809, 9.721, 6.888], [2.112, 9.399, 9.568], [4.937, 2.024, 13.898], [3.577, 0.885, 6.096], [9.261, 0.9, 10.515], [4.231, 5.798, 12.666], [2.93, -0.004, 15.341], [8.545, 7.534, 8.481], [8.396, 4.834, 23.652], [0.895, -0.319, 19.698], [3.144, 5.953, 23.949], [1.696, 5.11, 19.918], [8.602, -0.46, 19.115], [10.146, 0.702, 23.95], [3.468, 0.484, 21.84], [8.394, 7.36, 23.46], [7.016, 5.732, 21.834], [4.894, 3.37, 25.049], [4.886, 2.113, 23.466], [6.644, 7.326, 25.412], [3.144, 0.705, 23.95], [1.391, 0.35, 15.872], [6.646, 5.952, 23.944], [4.893, 8.619, 25.047], [3.147, 4.519, 25.479], [5.974, 0.367, 17.4], [6.501, 3.282, 21.198], [1.391, 7.36, 23.463], [8.131, 7.281, 21.345], [8.237, -0.032, 21.108], [4.86, 2.153, 21.268], [6.647, 4.518, 25.472], [1.392, 2.111, 23.468], [8.557, 1.796, 20.197], [10.06, 8.687, 18.839], [6.645, 0.702, 23.949], [10.145, 2.075, 25.42], [3.142, 7.327, 25.418], [6.644, 9.766, 25.475], [3.145, -0.732, 25.476], [4.894, -0.412, 23.657], [8.394, 2.11, 23.465], [8.019, -0.086, 15.905], [1.779, 4.055, 21.642], [8.33, 3.85, 21.619], [1.116, 9.243, 21.47], [4.794, 9.574, 21.068], [6.012, 5.132, 14.485], [9.822, 5.856, 21.814], [1.394, 8.615, 25.048], [8.395, 8.615, 25.046], [10.145, 9.765, 25.477], [1.845, 2.617, 19.74], [6.815, 8.792, 21.1], [3.048, 8.495, 21.298], [10.617, 1.629, 19.962], [10.359, 3.362, 21.181], [8.395, -0.415, 23.658], [10.227, 5.581, 19.728], [4.897, 7.143, 17.736], [10.144, 7.324, 25.415], [2.939, 6.75, 20.184], [2.92, 5.783, 21.917], [8.396, 3.368, 25.045], [2.76, 6.812, 18.097], [10.143, 4.518, 25.474], [10.283, 0.592, 21.797], [1.395, 3.367, 25.052], [8.883, 7.163, 19.457], [6.643, 2.078, 25.417], [10.298, 1.709, 17.87], [1.395, -0.416, 23.657], [1.396, 4.832, 23.659], [3.143, 2.077, 25.422], [10.146, 5.951, 23.946], [4.886, 7.362, 23.463], [3.381, 3.197, 21.936], [4.894, 4.836, 23.658], [7.171, 3.19, 17.737], [5.697, 9.543, 14.662], [9.86, 1.638, 12.931], [3.077, 3.003, 18.516], [4.351, 0.07, 18.12], [3.689, 9.728, 16.618], [7.725, 0.692, 13.896], [6.434, 0.645, 21.857], [10.578, 5.129, 11.884], [10.099, 3.002, 14.105], [4.252, 7.976, 14.255], [10.513, 5.418, 17.819], [8.435, 4.619, 19.814], [10.225, 7.933, 17.062], [7.238, 4.507, 16.013], [4.411, 8.96, 19.032], [4.948, 0.683, 19.784], [1.051, 2.992, 15.141], [7.782, 9.506, 12.658], [6.336, 2.267, 14.686], [2.466, 5.799, 16.681], [9.573, 8.807, 21.424], [6.484, 9.624, 16.189], [9.261, 2.062, 15.443], [9.428, 4.443, 13.564], [7.979, 1.331, 17.736], [4.482, 3.355, 19.472], [3.776, 1.288, 14.782], [10.932, 1.729, 16.229], [6.129, 7.38, 13.152], [2.756, 4.121, 17.197], [6.286, 4.526, 19.247], [5.998, 5.545, 17.417], [0.91, 7.611, 20.068], [10.306, 3.34, 10.963]]}, "run_times": ["melt and quench of 2 cells with the learned potential PET-MAD, 64 runs (177 atoms): 4,263 to 6,006 s each on 4 vCPUs (AMD EPYC).", "r²SCAN relaxation, 127 runs (177 atoms): 154 to 1,325 s each on 16 vCPUs (AMD EPYC, Intel Xeon).", "HSE06 single point, 4 runs (177 atoms): 616 to 988 s each on 16 vCPUs (AMD EPYC, Intel Xeon).", "r²SCAN relaxation (177 atoms): 655 s on 16 vCPUs (Intel Xeon)."]}